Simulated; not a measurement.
{"formula": "Mg3MnO4", "space_group": "I4/mmm", "property": "effective masses", "method": {"name": "r²SCAN+U without spin–orbit coupling or phonons, as the bare bands' conductivity masses, averaged over each edge's carriers at 300 K", "program": "The DFT code and BoltzTraP2 26.3.1", "known_error": "We have no test on magnets, whose masses depend strongly on the functional and the U."}, "notes": ["A carrier's mass is the harmonic mean over directions.", "The distance to the next band is the least at one k-point, among the states within 0.1 eV of the edge.", "The moments are held in their order, which a real crystal may have lost at 300 K. Another order, even of nearly the same energy, can halve or double a heavy mass.", "Values are capped at 50 mₑ. A heavier mass is only rough, and the interpolation's noise can make it far too light.", "These masses can depend strongly on the U, and with the same U two codes differed by a quarter in one of our tests. Real carriers in such a crystal may hop as small polarons, which are left out.", "The remaining notes are on the crystal's structure and ground state.", "In our tests on oxides of divalent Mn or Ni, the gap in r²SCAN with a U was mostly too narrow, by up to 1.8 eV.", "r²SCAN+U can choose the wrong magnetic order, or give one to a crystal that really has none."], "values": {"electron_mass_mₑ": 0.36, "electron_masses_by_direction_mₑ": {"in the ab plane": 0.35, "along c": 0.36}, "electron_density_of_states_mass_mₑ": 0.35, "effective_density_of_conduction_states_at_300_K_per_cm3": 5.2e+18, "distance_to_the_next_conduction_band_of_its_spin_eV": 1.48, "hole_mass_mₑ": 2.3, "hole_masses_by_direction_mₑ": {"in the ab plane": 1.5, "along c": "over 50"}, "hole_density_of_states_mass_mₑ": 6.8, "effective_density_of_valence_states_at_300_K_per_cm3": 4.5e+20, "distance_to_the_next_valence_band_of_its_spin_eV": 0.25}, "structure": {"cell": {"a": 4.278, "c": 8.566}, "sites": [["Mg", "2a", 0, 0, 0], ["Mg", "4d", 0, 0.5, 0.25], ["Mn", "2b", 0, 0, 0.5], ["O", "4c", 0, 0.5, 0], ["O", "4e", 0, 0, 0.2408]], "relaxed_in": "r²SCAN+U (U = 1.7 eV on Mn)", "starting_structure": "a calculated one from the Materials Project"}, "ground_state": {"method": "r²SCAN+U", "program": "dft", "energy_above_hull_meV_per_atom": 24, "magnetic_order": "antiferromagnetic"}, "notes_on_the_results": {"notes": ["Holes: 1.51 mₑ in the ab plane and 170 along c, with a harmonic mean of 2.26. Their density-of-states mass, with all bands and valleys, is 6.85 mₑ. At the edge's own wavevector, the next band of its spin lies 0.36 eV lower. Among the states within 0.1 eV of the edge, that vertical distance falls to about 0.25 eV.", "The magnetic cell is twice as large as the crystal's primitive cell. That folds the bands, so the next band can be the same one, brought from another wavevector."]}, "run_times": {"this_property": ["r²SCAN+U single point with band energies, 6 runs (16 atoms, 216 k-points, spin-polarised): from 21 s (bands at 76 k-points) to 46 s (bands at 320 k-points) on 16 vCPUs, summing to 3.4 min.", "BoltzTraP2, band interpolation and Boltzmann transport (16 atoms, 6 bands, 619 irreducible k-points): 36 s on 4 vCPUs (AMD EPYC).", "Together these used 56 vCPU-minutes."]}}